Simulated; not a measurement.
{"formula": "Tl4Ce3InSe8", "space_group": "R-3m", "property": "magnetic ground state among collinear orders", "method": {"name": "r²SCAN+rVV10", "program": "dft", "known_error": "On compounds of Ce, Yb and the actinides in our tests, it told rightly whether a magnet has a net moment or is an antiferromagnet in 29 of 41, and gave moments to 30 of 43 that have no magnetic order. Its competing phases and elements may have used any of our builds. Put on one zero, their energies agreed within 0.13 meV per atom in nine of ten, but about one magnetic run in fifty ended in another state."}, "notes": ["The moments are spins alone, and a site's is that within a sphere whose radius is about 0.4 of its atom's shortest bond.", "The values with spin–orbit coupling rest on a further run, with no atom moved and the spins started along c. All the others leave it out. A small change in Ce's spin doesn't show that the coupling matters little.", "r²SCAN leaves the 4f electron of trivalent Ce at the Fermi level, which can make an insulator a metal. A partly filled 4f shell has several states in r²SCAN, and a calculation can end in one that is up to 0.1 eV per atom above the lowest.", "r²SCAN+rVV10 can give a metal moments that are too large, or that the real one lacks, and can choose the wrong order.", "The moment on Ce is the spin alone, without the orbital moment, which opposes the spin and is usually larger."], "caution": "Some of these results are doubtful; see the notes after them.", "structure": {"cell": {"a": 8.51, "c": 22.943}, "sites": [["Tl", "3a", 0, 0, 0], ["Tl", "9e", 0.5, 0, 0], ["Ce", "9d", 0.5, 0, 0.5], ["In", "3b", 0, 0, 0.5], ["Se", "6c", 0, 0, 0.2381], ["Se", "18h", 0.1729, 0.8271, 0.097]], "relaxed_in": "r²SCAN+rVV10", "starting_structure": "a calculated one from the Alexandria database"}, "values": {"magnetic_order": "antiferromagnetic", "kind_of_order_is_decided_in_this_method": false, "net_moment_μB_per_formula_unit": 0.0, "site_moments_μB": {"Ce": [0.97, -0.97]}, "with_spin_orbit": {"sizes_of_spin_moments_μB": {"Ce": 0.95}}, "without_it_on_the_same_k_points": {"sizes_of_spin_moments_μB": {"Ce": 0.97}}, "list_of_orders": [{"order": "the ground state's order (spins opposed in none of the Ce–Ce pairs at 4.26 Å and all at 8.03 Å)", "energy_meV_per_magnetic_atom": -0.6}, {"order": "spins opposed in 2/3 of the Ce–Ce pairs at 4.26 Å and 2/3 at 8.03 Å", "energy_meV_per_magnetic_atom": -0.2}, {"order": "parallel spins", "energy_meV_per_magnetic_atom": 0}, {"order": "spins opposed in 2/3 of the Ce–Ce pairs at 4.26 Å and 1/3 at 8.03 Å", "energy_meV_per_magnetic_atom": 0.1}]}, "ground_state": {"method": "r²SCAN+rVV10", "program": "dft", "energy_above_hull_meV_per_atom": 37}, "notes_on_the_results": {"notes": ["By their coarse meshes of k-points, the list's energies can be several meV off.", "The magnetic order is undecided, since the lowest states are too close to rank with confidence. One of them has a net moment of 1.0 μB per formula unit, and the values are for another. Spins are parallel out to 7.37 Å, and opposed in all of the Ce–Ce pairs at 8.03 Å and in none at 8.51 Å. The spins form alternating (001) layers, 7.6 Å apart.", "This is the lowest state found from five collinear starts. The list's distances and energies, per Ce, are from rougher runs with fewer k-points, on the structure relaxed from parallel spins. With the full k-points, and relaxed only where that promised a gain, this state lies 0.9 meV per Ce below parallel spins. Relaxing this order promised next to no gain, so its structure is the one to which the parallel start relaxed. The list leaves out the state without moments, which lies at +500."]}}